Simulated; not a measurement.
{"formula": "Ba3Lu2O5F2", "space_group": "I4/mmm", "property": "refractive index and optical absorption", "method": {"name": "r²SCAN by independent particles, moved to HSE06's gap, without excitons, local fields, phonons or spin–orbit coupling", "program": "dft", "known_error": "In our tests on 54 crystals with direct gaps over 1.2 eV, it missed the refractive index measured below the gap by 3% on average, while Abbe numbers were about a quarter too high, and absorption near the edge was often only half the measured."}, "notes": ["r²SCAN puts lutetium's filled 4f level too high, so it may form the valence top here or mix into it, where a real crystal's doesn't.", "The remaining notes are on the crystal's structure and ground state.", "The gap in r²SCAN is typically 20 to 30% too narrow, by our tests."], "caution": "Some of these results are doubtful; see the notes after them.", "values": {"refractive_index_at_long_wavelengths": 1.83, "electronic_permittivity": 3.36, "refractive_index_at_589_nm": 1.86, "refractive_index_at_589_nm_by_polarisation": {"across c": 1.86, "along c": 1.85}, "birefringence_at_long_wavelengths": 0.01, "birefringence_at_589_nm": 0.011, "abbe_number": 45, "onset_of_direct_absorption_at_1_per_μm_eV": 5.31, "onset_above_band_gap_eV": 0.2, "onset_of_direct_absorption_at_10_per_μm_eV": 6.43, "direct_absorption_at_589_nm_per_μm": 0, "efficiency_of_an_ideal_solar_cell_0.5_μm_thick_by_direct_absorption_percent": 0.0}, "structure": {"cell": {"a": 4.319, "c": 22.347}, "sites": [["Ba", "2a", 0, 0, 0], ["Ba", "4e", 0, 0, 0.1762], ["Lu", "4e", 0, 0, 0.4061], ["O", "2b", 0, 0, 0.5], ["O", "8g", 0, 0.5, 0.1055], ["F", "4e", 0, 0, 0.2966]], "relaxed_in": "r²SCAN", "starting_structure": "a calculated one, made by putting other elements into a structure from the Materials Project or the Crystallography Open Database and relaxing it with the learned potential PET-OMat"}, "ground_state": {"method": "r²SCAN", "program": "dft", "energy_above_hull_meV_per_atom": 1, "magnetic_order": "none"}, "notes_on_the_results": {"notes": ["Every transition is moved up by 1.23 eV, which makes the least direct gap 5.12 eV, as in HSE06. That is also its band gap, to within 0.02 eV.", "The transition across r²SCAN's least direct gap, at Γ, is weak: its Kane energy 2|p|²/m is 0.83 eV, as a mean over polarisations (1.2 across c and 0.00 along c). That is summed over the 4 transitions within about 0.03 eV of the lowest. The first transition at that point whose mean Kane energy is 1 eV or more lies 0.96 eV higher.", "Some polarisation reaches 1 per μm at 5.21 eV, and at 5.71 eV all of them do, a spread of 0.49 eV. By axis, it is first reached at 5.21 eV across c and 5.71 eV along c. In between, the strongest absorption falls back to 1.7 per μm, at 5.70 eV.", "Up to 12 eV, the mean ε₂, smoothed by 0.1 eV, has peaks of 2.5 at 6.8 eV, 4.3 at 7.8 eV and 4.0 at 10.2 eV.", "Spin–orbit coupling, which is left out, narrows the least direct gap by 0.09 eV, and may move the onsets by as much.", "The onsets share the error of HSE06's gap. In our tests on crystals other than halides to which it gave 4 to 6 eV, HSE06 missed 14 measured band gaps by 0.4 eV on average, nearly always too narrow, and 28 edges of absorption by as much, either way."]}, "run_times": {"this_property": ["HSE06 single point with band energies (12 atoms, 25 k-points, bands at 2 k-points): 11 s on 16 vCPUs (AMD EPYC).", "r²SCAN single point with independent-particle optics (12 atoms, 100 k-points, 50-point k-mesh for the optics, 130 bands, k·p interpolation between the k-points): 44 s on 4 vCPUs (AMD EPYC).", "r²SCAN single point with independent-particle optics (12 atoms, 100 k-points, 1 k-point for the optics, 49 empty bands): 17 s on 4 vCPUs (AMD EPYC).", "Together these used 7.0 vCPU-minutes."]}}